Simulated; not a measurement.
{"formula": "Ni3GeSe2S2", "space_group": "C2", "property": "relaxed structure and formation energy", "method": {"name": "r²SCAN", "program": "dft", "known_error": "On compounds other than oxides and halides in our tests, it missed measured formation enthalpies by 0.06 eV per atom and volumes by 1.6% on average. Its competing phases and elements may have used any of our builds. Put on one zero, their energies agreed within 0.13 meV per atom in nine of ten, but about one magnetic run in fifty ended in another state."}, "notes": ["A learned potential took the relaxation's first steps, and DFT finished it. No distortion of lower symmetry was looked for, except any that an order of spins or orbitals brings, so the crystal may be unstable against one.", "The hull is built from a list of measured and predicted phases of these elements, in the same method. Most of those were relaxed by a learned potential and then loosely by DFT, which in a few left the potential's cell as it was.", "In our tests the cohesive energies of 22 transition metals missed by 0.4 eV per atom on average, and a compound carries its elements' errors in proportion.", "A label such as Ni1 counts that element's sites, in the structure's order.", "Our list of phases has no other structure of this formula, so none was compared.", "Its gap is called direct or indirect in the zone of the magnetic cell, which is twice as large as the crystal's primitive cell and folds its bands.", "r²SCAN's large moments can open a gap in a chalcogenide or pnictide of Fe, Co or Ni that is really a metal, as FeSe is, though a real gap may also be over twice as wide.", "r²SCAN can choose the wrong magnetic order, or give one to a crystal that really has none."], "structure": {"cell": {"a": 11.891, "b": 5.171, "c": 5.372, "beta": 115.61}, "sites": [["Ni", "2a", 0, 0, 0], ["Ni", "4c", 0.2483, 0.4447, 0.2158], ["Ge", "2b", 0, 0.4591, 0.5], ["Se", "4c", 0.1311, 0.7249, 0.3631], ["S", "4c", 0.1257, 0.2086, 0.8657]], "relaxed_in": "r²SCAN", "before_relaxation": {"source": "a calculated one from the Open Quantum Materials Database", "space_group": "C2", "cell": {"a": 11.89, "b": 5.291, "c": 5.3, "beta": 116.47}, "sites": [["Ni", "2a", 0, 0, 0], ["Ni", "4c", 0.2498, 0.4756, 0.2205], ["Ge", "2b", 0, 0.4631, 0.5], ["Se", "4c", 0.1344, 0.7419, 0.37], ["S", "4c", 0.1291, 0.2155, 0.8902]]}}, "values": {"formation_energy_eV_per_atom": -0.329, "energy_above_hull_meV_per_atom": 84, "cohesive_energy_eV_per_atom": 3.93, "band_gap_eV": 0.08, "gap_is_direct": false, "least_direct_gap_eV": 0.12, "density_g_per_cm3": 5.25, "volume_Å3_per_atom": 18.62, "magnetic_order": "antiferromagnetic", "kind_of_order_is_decided_in_this_method": true, "net_moment_μB_per_formula_unit": 0.0, "dimensions_of_bonding": 3, "is_polar": true, "nearest_neighbours_Å": {"Ni–S": 2.19, "Ge–S": 2.29, "Ni–Se": 2.37}, "neighbours": {"Ni1": "2 S at 2.20 Å and 2 Se at 2.37 Å [NiS₂Se₂ tetrahedron, angles 105 to 121°]", "Ni2": "2 S at 2.19 and 2.21 Å and 2 Se at 2.37 and 2.38 Å [NiS₂Se₂ tetrahedron, angles 100 to 117°]", "Ge": "2 S at 2.29 Å and 2 Se at 2.42 Å [GeS₂Se₂ tetrahedron]", "Se": "3 Ni (2 at 2.37 and 1 at 2.38 Å) and 1 Ge at 2.42 Å", "S": "3 Ni (1 at 2.19, 1 at 2.20 and 1 at 2.21 Å) and 1 Ge at 2.29 Å"}, "shortest_distances_of_other_pairs_Å": {"Ni–Ni": 3.48, "Ni–Ge": 3.58}, "lowest_mixture_of_other_formulas": [{"formula": "NiS", "space_group": "P6_3/mmc", "share_of_atoms": 0.333, "formation_energy_eV_per_atom": -0.486}, {"formula": "Ni3Se4", "space_group": "Fd-3m", "share_of_atoms": 0.292, "formation_energy_eV_per_atom": -0.368, "structure_is_from": "the Materials Project"}, {"formula": "NiGeS", "space_group": "Pmn2_1", "share_of_atoms": 0.25, "formation_energy_eV_per_atom": -0.418, "structure_is_from": "our own calculations"}, {"formula": "GeSe2", "space_group": "P2_1/c", "share_of_atoms": 0.125, "formation_energy_eV_per_atom": -0.317, "structure_is_from": "the Materials Project"}], "energy_above_that_mixture_meV_per_atom": 84}, "notes_on_the_results": {"notes": ["Through its 2 Se and 2 S, each Ni shares corners with 8 Ni (Ni–S/Se–Ni 105 to 114°) and 4 Ge. Through its 2 Se and 2 S, Ge shares corners with 12 Ni.", "The formation energy is relative to ferromagnetic fcc Ni, diamond Ge, trigonal Se and orthorhombic S₈."]}, "run_times": {"relaxation_and_ground_state": ["The learned potential PET-OMat, first guess at the structure, which DFT may not use (8 atoms): 8 s on 4 vCPUs (AMD EPYC).", "r²SCAN single point, 4 runs (8 atoms): from 22 s (320 k-points, light settings) to 26 s (60 k-points, spin-polarised) on 4 vCPUs (AMD EPYC), summing to 96 s.", "r²SCAN single point, 17 runs: from 13 s (8 atoms, 320 k-points, spin-polarised, light settings) to 46 s (8 atoms, 600 k-points, spin-polarised) on 16 vCPUs (AMD EPYC), summing to 6.9 min.", "r²SCAN relaxation, 4 runs (spin-polarised): from 31 s (8 atoms, 245 k-points, 5 steps) to 71 s (16 atoms, 144 k-points, 9 steps) on 16 vCPUs (AMD EPYC), summing to 2.9 min.", "r²SCAN single point, 2 runs (16 atoms, 192 k-points, spin-polarised, light settings): 5.6 to 6.6 min each on 16 vCPUs (AMD EPYC).", "r²SCAN single point with band energies, 4 runs (16 atoms, 144 k-points, spin-polarised): from 34 s (bands at 15 k-points) to 1.7 min (bands at 158 k-points) on 16 vCPUs (AMD EPYC), summing to 3.7 min.", "Together these used 7.0 vCPU-hours."]}}